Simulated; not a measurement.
{"formula": "K2SrNb6Cl18", "space_group": "R-3", "property": "surface energy and band edges", "of": {"face": "(0 0 0 1)", "termination": "half a plane of Sr, with KCl3 at 1.51 Å beneath it as cut"}, "method": {"name": "r²SCAN on a slab, with HSE06 for the band edges that are marked so", "program": "dft", "known_error": "In our tests on ten faces, ionisation energies were on average 0.4 eV off in HSE06 and 0.8 in r²SCAN, and up to 1.1 and 1.7 too low (MgO), and seven faces' affinities 0.3 and 0.4 eV off on average, and up to 0.9 and 1.2; the surface energy is untested."}, "notes": ["The band edges are the crystal's own, and leave out the face's states in the gap.", "The cut leaves half of one plane on each side, and a face that ends in a whole plane can have very different values.", "The cut breaks 7.8 K–Cl (3.58 Å) and 3.9 Sr–Cl (2.92 Å) bonds per nm², for the two new faces together.", "The slab is bare and stoichiometric. A learned potential (PET-OMat) chose its cut and starting positions, from which r²SCAN relaxed it, with its middle held. A reconstruction may have been missed.", "The remaining notes are on the crystal's structure and ground state.", "The gap of a halide in r²SCAN is typically 25 to 35% too narrow, by our tests."], "caution": "Some of these results are doubtful; see the notes after them.", "values": {"surface_energy_J_per_m2": 0.22, "ionisation_energy_eV": 5.1, "electron_affinity_eV": 3.9, "ionisation_energy_hse06_eV": 5.24, "electron_affinity_hse06_eV": 3.68, "gap_at_face_eV": 1.03, "filled_surface_states_above_valence_top_eV": 0.16, "tensile_surface_stress_averaged_over_directions_N_per_m": -0.4, "outer_atoms_move_out_from_slab_middle_A": {"Sr": -2.12}}, "structure": {"cell": {"a": 9.397, "c": 26.126}, "sites": [["K", "6c", 0, 0, 0.2777], ["Sr", "3a", 0, 0, 0], ["Nb", "18f", 0.029, 0.1924, 0.5455], ["Cl", "18f", 0.0341, 0.2255, 0.3917], ["Cl", "18f", 0.0425, 0.2758, 0.937], ["Cl", "18f", 0.0727, 0.248, 0.1667]], "relaxed_in": "r²SCAN", "starting_structure": "a measured one from the Crystallography Open Database", "slab": {"atoms": 162, "thickness_A": 26.1, "surface_cell": {"a": 9.4, "b": 16.28, "gamma": 90.0}}}, "ground_state": {"method": "r²SCAN", "program": "dft", "energy_above_hull_meV_per_atom": 0, "magnetic_order": "none"}, "notes_on_the_results": {"notes": ["Relaxing moves Sr atoms by up to 2.1 Å, so the values are of a face that has rearranged, and may no longer end as it was cut."]}, "run_times": {"this_property": ["The learned potential PET-OMat, first guess at the structure, which DFT may not use (27 atoms): 12 s on 4 vCPUs (AMD EPYC).", "The learned potential PET-OMat, screening and relaxations of candidate slabs, 5 runs: from 1.8 min (at most 128 atoms, 1 face) to 9.1 min (at most 128 atoms, 13 faces) on 16 vCPUs, summing to 19 min.", "r²SCAN relaxation in a fixed cell, 10 runs (cell with vacuum): from 26 s (54 atoms, 4 k-points, 6 steps) to 2.4 min (162 atoms, 6 k-points, 4 steps) on 16 vCPUs, summing to 13 min.", "r²SCAN single point, 21 runs: from 12 s (54 atoms, 16 k-points) to 12 min (162 atoms, 24 k-points, cell with vacuum) on 16 vCPUs, summing to 32 min.", "r²SCAN single point, 2 runs (27 atoms, 24 k-points): 46 to 47 s each on 4 vCPUs (Intel Xeon).", "r²SCAN single point with band energies, 5 runs (bands at 14 k-points, cell with vacuum): from 71 s (81 atoms, 6 k-points) to 4.7 min (162 atoms, 6 k-points) on 16 vCPUs, summing to 12 min.", "r²SCAN single point with band energies, 2 runs (27 atoms, bands at 1 k-point): 19 s (16 k-points) and 20 s (25 k-points) on 4 vCPUs (Intel Xeon).", "HSE06 single point with band energies (27 atoms, 25 k-points, bands at 2 k-points): 41 s on 16 vCPUs (AMD EPYC).", "HSE06 single point, 5 runs (cell with vacuum): from 1.8 min (54 atoms, 4 k-points) to 4.8 min (108 atoms, 2 k-points) on 16 vCPUs, summing to 16 min.", "Together these used 25 vCPU-hours.", "These runs were for 6 cuts of its faces together."]}}